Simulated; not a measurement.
{"formula": "K2ZrI4Cl2", "space_group": "C2/m", "property": "effective masses", "method": {"name": "r²SCAN+rVV10 without spin–orbit coupling or phonons, as the bare bands' conductivity masses, averaged over each edge's carriers at 300 K", "program": "The DFT code and BoltzTraP2 26.3.1", "known_error": "In our tests against HSE06 with spin–orbit coupling, r²SCAN's mean masses were 8% off for the electrons of 12 semiconductors and 13% off for the holes of nine, which were mostly too light."}, "notes": ["A carrier's mass is the harmonic mean over directions.", "The distance to the next band is the least at one k-point, among the states within 0.1 eV of the edge.", "Spin–orbit coupling on its heavy atoms can change the masses markedly.", "Values are capped at 50 mₑ. A heavier mass is only rough, and the interpolation's noise can make it far too light.", "Coordinates of k are in the reciprocal axes of the conventional cell.", "The remaining notes are on the crystal's structure and ground state.", "The gap of a halide in r²SCAN+rVV10 is typically 25 to 35% too narrow, by our tests."], "caution": "Some of these results are doubtful; see the notes after them.", "structure": {"cell": {"a": 12.801, "b": 8.094, "c": 8.051, "beta": 129.01}, "sites": [["K", "4i", 0.2501, 0, 0.7927], ["Zr", "2a", 0, 0, 0], ["I", "8j", 0.0366, 0.2507, 0.2858], ["Cl", "4i", 0.2411, 0, 0.1828]], "relaxed_in": "r²SCAN+rVV10", "starting_structure": "a calculated one from the Alexandria database"}, "values": {"electron_mass_mₑ": 1.4, "electron_masses_by_direction_mₑ": {"along b": 0.8, "along c": 1.1, "normal to the bc plane": "over 50"}, "electron_density_of_states_mass_mₑ": 3.4, "effective_density_of_conduction_states_at_300_K_per_cm3": 1.6e+20, "conduction_bottom_at": "zone-boundary point k = (1, 0, 0)", "distance_to_the_next_conduction_band_eV": 0.31, "hole_mass_mₑ": 0.96, "hole_masses_by_direction_mₑ": {"along b": 0.57, "along c": 0.81, "normal to the bc plane": 7.2}, "hole_density_of_states_mass_mₑ": 1.5, "effective_density_of_valence_states_at_300_K_per_cm3": 4.4e+19, "valence_top_at": "Γ", "distance_to_the_next_valence_band_eV": 0.23}, "ground_state": {"method": "r²SCAN+rVV10", "program": "dft", "energy_above_hull_meV_per_atom": 17, "magnetic_order": "none"}, "notes_on_the_results": {"notes": ["Electrons, whose edge lies at the zone-boundary point k = (1, 0, 0): 0.80 mₑ along b, 1.14 along c and 310 normal to the bc plane, with a harmonic mean of 1.40. Their density-of-states mass, with all bands and valleys, is 3.40 mₑ. At the edge's own wavevector, the next band lies 0.74 eV higher. Among the states within 0.1 eV of the edge, that vertical distance falls to about 0.31 eV.", "With spin–orbit coupling the valence top is at a point near k = (0.17, 0, 0), so the holes' masses may differ from these."]}, "run_times": {"this_property": ["r²SCAN+rVV10 single point with band energies, 5 runs (9 atoms, 3×3×3 k-mesh): from 6 s (bands at 48 k-points) to 17 s (bands at 320 k-points) on 16 vCPUs, summing to 61 s.", "BoltzTraP2, band interpolation and Boltzmann transport (9 atoms, 7 bands, 561 irreducible k-points): 4 s on 4 vCPUs (AMD EPYC).", "Together these used 17 vCPU-minutes."]}}